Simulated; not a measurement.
{"formula": "Y3As2Se", "space_group": "P-3m1", "property": "Bader charges", "method": {"name": "r²SCAN, with Bader's analysis of the density", "program": "our DFT code", "known_error": "In our tests on over 100 crystals, our DFT code's and VASP's mean charges of an element differed by 0.01 e in the median, and by about 0.3 e at most, in perchlorates, where our DFT code's match a calculation with all the electrons."}, "notes": ["A Bader charge is not an oxidation state: in a salt it's usually smaller, and in an alloy it also counts how the atoms share the space.", "Our own script averages the atoms' charges, and gives any maximum of the density on a bond between two like atoms of a non-metal or metalloid to those atoms.", "Electrons between the atoms, as in an electride, count as an atom's unless the density has a maximum there."], "values": {"mean_charges_e": {"Y": 1.79, "As": -1.93, "Se": -1.52}, "mean_basin_volumes_Å3": {"Y": 15.8, "As": 33.3, "Se": 33.1}}, "structure": {"cell": {"a": 4.105, "c": 10.071}, "sites": [["Y", "1a", 0, 0, 0], ["Y", "2d", "1/3", "2/3", 0.3217], ["As", "2d", "1/3", "2/3", 0.8327], ["Se", "1b", 0, 0, 0.5]], "relaxed_in": "r²SCAN", "starting_structure": "a calculated one from the Open Quantum Materials Database"}, "ground_state": {"method": "r²SCAN", "program": "our DFT code", "energy_above_hull_meV_per_atom": 8, "magnetic_order": "none"}, "notes_on_the_results": {"notes": ["The remaining notes are on the crystal's structure and ground state.", "The crystal lies 8 meV per atom above another structure of this formula, one from OQMD in space group Immm."]}, "run_times": {"this_property": ["Our DFT code, r²SCAN single point with Bader charges (6 atoms, 576 k-points): 14 s on 4 vCPUs (AMD EPYC)."]}}